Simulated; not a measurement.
{"formula": "TlN2F", "space_group": "Cm", "property": "refractive index and optical absorption", "method": {"name": "r²SCAN+rVV10 by independent particles, moved to HSE06's gap, without excitons, local fields, phonons or spin–orbit coupling", "program": "dft", "known_error": "In our tests on 54 crystals with direct gaps over 1.2 eV, it missed the refractive index measured below the gap by 3% on average, while Abbe numbers were about a quarter too high, and absorption near the edge was often only half the measured."}, "notes": ["Local fields would lower the index and the absorption most for light polarised perpendicular to its layers. In our tests on four layered semiconductors, that index less the one within the layers was 0.2 to 0.6 too high, so a large birefringence may be half the real one, and a small one many times too small or of the wrong sign. If p, d or f levels of Tl form a band edge, spin–orbit coupling mixes them, which can shrink the spread between polarisations.", "The onsets rest on HSE06's gap, which is too narrow in such halides, and leave out excitons, which lower a real edge and so take back part of that error. In our tests on five, that gap lay from 1.5 eV under the measured edge of absorption to 0.3 above it.", "In our tests on five halides of Tl or Pb, HSE06's gap with the coupling was 0.4 to 1.0 eV narrower than the measured one.", "Coordinates of k are in the reciprocal axes of the conventional cell.", "The remaining notes are on the crystal's structure and ground state.", "Without spin–orbit coupling, the gap in r²SCAN+rVV10 of a halide of Tl or Pb is typically about 10% too narrow.", "With spin–orbit coupling a gap in r²SCAN+rVV10 is usually too narrow, so it needn't be nearer the real one than the gap without."], "caution": "Some of these results are doubtful; see the notes after them.", "structure": {"cell": {"a": 6.623, "b": 3.778, "c": 7.104, "beta": 98.64}, "sites": [["Tl", "2a", 0, 0, 0], ["N", "2a", 0.1369, 0, 0.4592], ["N", "2a", 0.2659, 0, 0.5751], ["F", "2a", 0.6954, 0, 0.1583]], "relaxed_in": "r²SCAN+rVV10", "starting_structure": "a calculated one from the Alexandria database"}, "values": {"refractive_index_at_long_wavelengths": 1.72, "electronic_permittivity": 2.95, "refractive_index_at_589_nm": 1.77, "refractive_index_at_589_nm_by_polarisation": {"at 12° from c": 1.68, "along b": 1.78, "at 21° from a": 1.85}, "birefringence_at_long_wavelengths": 0.146, "birefringence_at_589_nm": 0.167, "abbe_number": 19, "onset_of_direct_absorption_at_1_per_μm_eV": 4.34, "onset_above_band_gap_eV": 0.3, "onset_of_direct_absorption_at_10_per_μm_eV": 4.48, "direct_absorption_at_589_nm_per_μm": 0, "efficiency_of_an_ideal_solar_cell_0.5_μm_thick_by_direct_absorption_percent": 0.0}, "ground_state": {"method": "r²SCAN+rVV10", "program": "dft", "energy_above_hull_meV_per_atom": 106, "magnetic_order": "none"}, "notes_on_the_results": {"notes": ["Every transition is moved up by 0.64 eV, which makes the least direct gap 4.34 eV, as in HSE06. The band gap in HSE06 is 4.03 eV, and without phonons nothing is absorbed between the two.", "The transition across r²SCAN+rVV10's least direct gap, at the zone-boundary point k = (1, 0, 0), is allowed: its Kane energy 2|p|²/m is 2.66 eV, as a mean over polarisations.", "Some polarisation reaches 1 per μm at 4.34 eV, and at 4.53 eV all of them do, a spread of 0.20 eV. The first polarisation lies at 3° from a and the last perpendicular to the ab plane, 89° apart.", "Up to 11 eV, the mean ε₂, smoothed by 0.1 eV, has peaks of 3.8 at 4.8 eV, 2.8 at 5.7 eV and 3.0 at 7.6 eV.", "Spin–orbit coupling, which is left out, narrows the least direct gap by 0.10 eV, and may move the onsets by as much.", "The remaining notes are on the crystal's structure and ground state.", "The crystal's relaxation began in space group P1 with 4 atoms in the primitive cell, and ended within 0.03 Å of the higher symmetry of space group Cm."]}, "run_times": {"this_property": ["HSE06 single point with band energies (4 atoms, 75 k-points, bands at 11 k-points): 10 s on 16 vCPUs (Intel Xeon).", "r²SCAN+rVV10 single point with independent-particle optics (4 atoms, 224 k-points, 33 bands, k·p interpolation between the k-points): 43 s on 4 vCPUs (Intel Xeon).", "r²SCAN+rVV10 single point with independent-particle optics (4 atoms, 224 k-points, 1 k-point for the optics, 10 empty bands): 40 s on 4 vCPUs (Intel Xeon).", "Together these used 8.2 vCPU-minutes."]}}